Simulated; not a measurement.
{"series": "A molecule parts over two of the surface's atoms (the etchant: HCl; the proton's relay: none; the cation's halogens: F₄; the atoms to which its halves are drawn: a cation and O)", "what_changes": "the surface and its site", "about": "These values are gathered from the members' own records, and the series may have further members that aren't given here. A pair of members is compared in the methods that have both. The methods disagree on it if two put it in opposite orders, each by more than any stated margin, and it's otherwise too close to tell if one is within that margin. Signs are counted likewise. A percentage is null where the mean size is within the margin. Agreement between methods doesn't show that they're right.", "quantities": [{"quantity": "the adsorption energy, in eV", "methods_and_checks": ["Plane-wave PAW DFT on slabs in the DFT code, with no zero-point terms. A learned potential proposed the structures, r²SCAN+rVV10 converged them, and any other method is a single point on those. This sort of step hasn't been checked against measurements. Where 17 saddles from the same search were set against experiments, mostly for small molecules on silicon and metals, r²SCAN+rVV10's energy from the gas was off by 0.38 eV on average (70% of their mean size), and too low in 16. RPBE has no dispersion term, so can put a state that dispersion binds, as it does a large adsorbed molecule, far too high. The methods' agreement is therefore also counted without it."], "members": [{"member": "amorphous HfO₂ with 6.7 F per nm²; site 2, Hf and O", "note": "Its own record lists a doubt. Its path starts with one bond already parted, for which no saddle was located. In its path's product the new halogen lies nearer to a second cation, Hf79.", "r²SCAN+rVV10": -0.71, "HSE06-D3(BJ)": -0.7, "rev-vdW-DF2": -0.58, "RPBE": -0.18, "ωB97M-V": -0.56}, {"member": "fluorinated monoclinic HfO₂(-111), with 18.3 F per nm²; site 2, Hf and O", "note": "Its own record lists a doubt.", "r²SCAN+rVV10": -0.4, "HSE06-D3(BJ)": -0.42, "rev-vdW-DF2": -0.28, "RPBE": 0.25, "ωB97M-V": -0.36}], "agreement": {"margin": 0.03, "all methods but RPBE": {"on_each_member's_sign": {"agree": 2, "disagree": 0}, "on_each_pair's_order": {"agree": 1, "disagree": 0}}, "all methods": {"on_each_member's_sign": {"agree": 1, "disagree": 1}, "on_each_pair's_order": {"agree": 1, "disagree": 0}}, "HSE06-D3(BJ) against r²SCAN+rVV10": {"on_each_member's_sign": {"agree": 2, "disagree": 0}, "on_each_pair's_order": {"agree": 1, "disagree": 0}, "mean_difference": -0.005, "mean_absolute_difference_as_percent_of_the_mean_size": 2.7, "mean_absolute_difference_in_changes_between_members_as_percent_of_their_mean_size": 9.7}, "rev-vdW-DF2 against r²SCAN+rVV10": {"on_each_member's_sign": {"agree": 2, "disagree": 0}, "on_each_pair's_order": {"agree": 1, "disagree": 0}, "mean_difference": 0.125, "mean_absolute_difference_as_percent_of_the_mean_size": 22.5, "mean_absolute_difference_in_changes_between_members_as_percent_of_their_mean_size": 3.2}, "ωB97M-V against r²SCAN+rVV10": {"on_each_member's_sign": {"agree": 2, "disagree": 0}, "on_each_pair's_order": {"agree": 1, "disagree": 0}, "mean_difference": 0.095, "mean_absolute_difference_as_percent_of_the_mean_size": 17.1, "mean_absolute_difference_in_changes_between_members_as_percent_of_their_mean_size": 35.5}, "RPBE against r²SCAN+rVV10": {"on_each_member's_sign": {"agree": 1, "disagree": 1}, "on_each_pair's_order": {"agree": 1, "disagree": 0}, "mean_difference": 0.59, "mean_absolute_difference_as_percent_of_the_mean_size": 106.3, "mean_absolute_difference_in_changes_between_members_as_percent_of_their_mean_size": 38.7}}}]}